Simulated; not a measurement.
{"formula": "LiCaAlF6", "space_group": "P-31c", "property": "the elastic constants, and the bulk, shear and Young's moduli", "method": {"name": "small strains, starting from the crystal as relaxed in PBE+D3", "program": "our DFT code", "run_in": "PBE+D3", "as_run": ["Our DFT code strained the relaxed crystal, in PBE+D3."], "in_general": "The cell is strained slightly along each independent direction, its atoms are relaxed, and the elastic constants are read from the stresses, in the ground state's own method and magnetic order. The moduli are Hill's means for a dense polycrystal at 0 K. They say how a perfect crystal gives at first, and nothing of when it yields or breaks. Our DFT code, VASP or ABINIT gives the forces and stresses, and our own scripts fit the constants to them. Outside our DFT code they also relax the atoms, and they correct VASP's stress for its cutoff."}, "notes": ["Our DFT code strained the relaxed crystal, in PBE+D3."], "values": {"bulk_modulus_in_GPa": 70, "shear_modulus_in_GPa": 37, "Young's_modulus_in_GPa": 95}, "structure": {"cell": {"a": 5.034, "c": 9.667}, "sites": [["Li", "2c", "1/3", "2/3", 0.25], ["Ca", "2b", 0, 0, 0], ["Al", "2d", "2/3", "1/3", 0.25], ["F", "12i", 0.0285, 0.3754, 0.6425]], "relaxed_in": "PBE+D3", "starting_structure": "a measured one from the Crystallography Open Database"}, "notes_on_the_results": {"notes": ["Elastic constants in GPa (atoms relaxed under strains of about 1%, x along a and y in the plane of a and b): C₁₁ = 118, C₁₂ = 43.1, C₁₃ = 50.6, C₃₃ = 106, C₄₄ = 49.8, C₁₅ = 17.6.", "A polycrystal, by Hill's mean: bulk modulus 69.9 GPa, shear modulus 37.1 GPa, Young's modulus 94.5 GPa, Poisson's ratio 0.27."]}, "run_times": {"this_calculation": ["Our DFT code, PBE+D3 relaxation in a fixed cell for the elastic constants, 4 runs (18 atoms, 108 k-points, 4 steps): 5 to 6 s each on 16 vCPUs (AMD EPYC), summing to 21 s.", "Our DFT code, PBE+D3 relaxation in a fixed cell for the elastic constants (18 atoms, 108 k-points, 2 steps): 10 s on 4 vCPUs (Intel Xeon).", "Together these used 6.3 vCPU-minutes."]}}